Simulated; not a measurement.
{"formula": "RhBiP", "space_group": "P2_1/c", "property": "electric field gradients and quadrupole couplings", "method": {"name": "r²SCAN", "program": "dft", "known_error": "In our tests on 74 crystals, 83 quadrupole couplings of various elements lay typically 10% from the measured ones, and within 25% four times in five, though small ones can be far off."}, "notes": ["The gradients are for atoms at rest. Vzz is the tensor's principal value of largest size. A coupling is the size of eQVzz/h, for the isotope's tabulated quadrupole moment Q (Stone, IAEA, INDC(NDS)-0833, 2021, and for Bi arXiv:2503.19488). The gradients are calculated with harder PAW data than usual, which can change the gradients at elements other than Bi by about a tenth.", "Spin–orbit coupling is left out, which can move the gradients at and beside Bi. In our tests it moved some heavy elements' by next to nothing, and Bi's in Bi₂Se₃ by over half."], "caution": "Some of these results are doubtful; see the notes after them.", "values": {"sites": {"Rh": {"Vzz_1e21_V_per_m2": -4.41, "asymmetry": 0.89}, "Bi": {"Vzz_1e21_V_per_m2": 19.2, "asymmetry": 0.97, "isotope": "209Bi", "quadrupole_coupling_size_MHz": 196, "highest_NQR_line_MHz": 29.9}, "P": {"Vzz_1e21_V_per_m2": -5.08, "asymmetry": 0.4}}}, "structure": {"cell": {"a": 6.404, "b": 6.317, "c": 6.385, "beta": 113.6}, "sites": [["Rh", "4e", 0.1954, 0.0237, 0.2012], ["Bi", "4e", 0.3431, 0.6247, 0.145], ["P", "4e", 0.1441, 0.1407, 0.8348]], "relaxed_in": "r²SCAN", "starting_structure": "a calculated one from the Open Quantum Materials Database"}, "ground_state": {"method": "r²SCAN", "program": "dft", "energy_above_hull_meV_per_atom": 60, "magnetic_order": "none"}, "notes_on_the_results": {"notes": ["By Löwdin's projections, Bi's p orbital along the axis of Vzz holds 0.91 electrons, and the two across it 1.07 each on average. These counts move charge from anions to cations, so they compare only between sites with like neighbours, and to about 0.03 electron. In our tests an imbalance of under 0.2 electron followed the gradient poorly.", "At Rh and P, a coarser mesh of k-points may change the gradient by up to a quarter, or by 0.04 × 10²¹ V/m² where it is small.", "Where the asymmetry is near 1, Vzz's sign and axis say little.", "The remaining notes are on the crystal's structure and ground state.", "The ground state's bands, in r²SCAN, touch or overlap only slightly, and that functional can close a real gap."]}, "run_times": {"this_property": ["r²SCAN single point with electric field gradients, 2 runs (12 atoms, 800 eV cutoff): 45 s (392 k-points) and 46 s (810 k-points) on 16 vCPUs.", "r²SCAN single point (12 atoms, 392 k-points): 21 s on 16 vCPUs (Intel Xeon).", "Together these used 30 vCPU-minutes."]}}